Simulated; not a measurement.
{"formula": "MgPtSc2O6", "space_group": "R-3", "property": "refractive index and optical absorption", "method": {"name": "r²SCAN by independent particles, moved to HSE06's gap, without excitons, local fields, phonons or spin–orbit coupling", "program": "dft", "known_error": "In our tests on 54 crystals with direct gaps over 1.2 eV, it missed the refractive index measured below the gap by 3% on average, while Abbe numbers were about a quarter too high, and absorption near the edge was often only half the measured."}, "notes": ["If p, d or f levels of Pt form a band edge, spin–orbit coupling mixes them, which can brighten a weak or forbidden transition, though not one that parity forbids.", "If this gap lies between the filled and the empty d levels of Pt, excitations within that shell can absorb light far below it.", "The onsets share the error of HSE06's gap. We have no test on such crystals, and in our tests on nine compounds of Pd, Pt or Ir without moments, none an oxide, fluoride or chloride, HSE06 missed the measured gap by 0.3 eV on average, either way.", "Coordinates of k are in the reciprocal axes of the conventional cell.", "The remaining notes are on the crystal's structure and ground state.", "In our tests on compounds of Rh, Ir, Pd, Pt or Au with oxygen or a halogen, the gap in r²SCAN was typically 30 to 50% narrower than HSE06's, which may itself be too wide."], "values": {"refractive_index_at_long_wavelengths": 2.13, "electronic_permittivity": 4.55, "refractive_index_at_589_nm": 2.19, "refractive_index_at_589_nm_by_polarisation": {"across c": 2.17, "along c": 2.24}, "birefringence_at_long_wavelengths": 0.052, "birefringence_at_589_nm": 0.066, "abbe_number": 26, "onset_of_direct_absorption_at_1_per_μm_eV": 4.08, "onset_above_band_gap_eV": 0.1, "onset_of_direct_absorption_at_10_per_μm_eV": 4.42, "direct_absorption_at_589_nm_per_μm": 0, "efficiency_of_an_ideal_solar_cell_0.5_μm_thick_by_direct_absorption_percent": 0.0}, "structure": {"cell": {"a": 5.329, "c": 13.891}, "sites": [["Mg", "3a", 0, 0, 0], ["Pt", "3b", 0, 0, 0.5], ["Sc", "6c", 0, 0, 0.2925], ["O", "18f", 0.0251, 0.3049, 0.5919]], "relaxed_in": "r²SCAN", "starting_structure": "a calculated one from the Alexandria database"}, "ground_state": {"method": "r²SCAN", "program": "dft", "energy_above_hull_meV_per_atom": 105, "magnetic_order": "none"}, "notes_on_the_results": {"notes": ["Every transition is moved up by 1.33 eV, which makes the least direct gap 3.97 eV, as in HSE06. That is also its band gap.", "The transition across r²SCAN's least direct gap, at the zone-boundary point k = (0, 0.5, 1), is forbidden or nearly so: its Kane energy 2|p|²/m is under 0.01 eV. The first transition at that point whose mean Kane energy is 1 eV or more lies 2.06 eV higher.", "The polarisations' onsets lie close together: their spread, from where one reaches 1 per μm to where all do, is 0.04 eV.", "Up to 11 eV, the mean ε₂, smoothed by 0.1 eV, has peaks of 2.5 at 4.8 eV, 6.8 at 6.2 eV, 7.1 at 8.5 eV and 6.2 at 9.6 eV."]}, "run_times": {"this_property": ["HSE06 single point with band energies (10 atoms, 98 k-points, bands at 3 k-points): 16 s on 16 vCPUs (AMD EPYC).", "r²SCAN single point with independent-particle optics (10 atoms, 162 k-points, 81-point k-mesh for the optics, 85 bands, k·p interpolation between the k-points): 32 s on 4 vCPUs (AMD EPYC).", "r²SCAN single point with independent-particle optics (10 atoms, 162 k-points, 1 k-point for the optics, 31 empty bands): 11 s on 4 vCPUs (AMD EPYC).", "Together these used 7.1 vCPU-minutes."]}}